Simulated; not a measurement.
{"formula": "BaCuP", "space_group": "Cmcm", "property": "optical response and colour of a metal", "method": {"name": "r²SCAN+rVV10", "program": "dft", "known_error": "In our tests on 21 metals, its reflectance near 633 nm missed the measured one by 4 percentage points in the median, but by 19 to 28 in copper, TiN and AuAl₂, and in an earlier test by 38 in VN."}, "notes": ["The spectrum is that of independent particles, without local fields or spin–orbit coupling. The free electrons' damping isn't calculated, but taken as 0.1 eV. The transitions between bands are smeared by 0.1 eV, and their lifetimes, which would smooth peaks and dips, are left out.", "A reflectance is a flat surface's at normal incidence, and the colour is that of its mirror reflection in daylight. They and ε are means over polarisations. The film is free-standing and has that mean ε, and the sunlight is AM1.5G. The sphere is far smaller than the wavelength, and a value for a range is a mean over photon energy. The dip is the lowest clear local minimum from 390 to 750 nm, and its place is only rough.", "r²SCAN+rVV10 puts the filled d bands of Cu too high, so any transitions from them begin too low, in a true metal by some tenths of an eV."], "caution": "Some of these results are doubtful; see the notes after them.", "values": {"unscreened_plasma_energy_of_free_electrons_eV": null, "polarisation_of_plasmon_and_onset": "none, as they are those of the mean ε", "lowest_plasmon_eV": null, "interband_onset_eV": null, "reflectance_percent": {"450 nm": 28, "550 nm": 27, "633 nm": 33, "650 nm": 35}, "permittivity_at_633_nm": {"ε1": 5.3, "ε2": 7.5}, "dip_in_reflectance": {"wavelength_nm": 520, "reflectance_percent": 24}, "interband_ε2": {"0.5 eV": 6.2, "0.75 eV": 5.5, "1 eV": 4.8, "1.25 eV": 4.3, "1.5 eV": 7.2, "2 eV": 7.3, "3 eV": 5.9, "5 eV": 6.5}, "colour_CIELAB": {"L*": 60, "a*": 8, "b*": 1, "C*": 8}, "sunlight_absorbed_by_an_opaque_piece_percent": 68, "daylight_through_a_10_nm_film_percent": 56, "width_of_hyperbolic_range_eV": 0.0, "absorption_of_a_small_sphere_in_water_um2_per_um3": {"400 to 700 nm": 12, "700 to 1350 nm": 3.5}, "mean_interband_ε2_from_800_to_2500_nm": 5.3}, "structure": {"cell": {"a": 4.781, "b": 14.24, "c": 4.849}, "sites": [["Ba", "4c", 0, 0.3546, 0.25], ["Cu", "4a", 0, 0, 0], ["P", "4c", 0, 0.1297, 0.25]], "relaxed_in": "r²SCAN+rVV10", "starting_structure": "a calculated one from the Alexandria database"}, "ground_state": {"method": "r²SCAN+rVV10", "program": "dft", "energy_above_hull_meV_per_atom": 29, "magnetic_order": "none"}, "notes_on_the_results": {"notes": ["In this method it is a semimetal, whose few free carriers depend on how the Fermi level is smeared. Their plasma energy comes out about 0.3 eV (0.2 along a, 0.1 along b and 0.5 along c), which is too rough to count as a value, and the plasmon gets none either.", "Up to 8 eV, the mean ε₂ of the transitions between bands has local peaks of 6.3 at 0.5 eV, 9.7 at 1.7 eV, 8.2 at 3.6 eV and 7.4 at 5.4 eV. It is already over 1 at 0.3 eV, the lowest energy that is looked at, so no onset is given.", "At 633 nm, by axis, ε is 7.8 + 1.6i along a, 8.3 + 15i along b and −0.06 + 5.8i along c. Depending on the polarisation, it reflects 23% along a, 44% along b and 33% along c, a contrast of 21 points.", "Between 0.5 and 5 eV, a small sphere of it in water absorbs with its most prominent peak at 2.00 eV, where its cross-section for each volume is 13 μm² per μm³ and ε is 0.30 + 5.2i for the polarisation that absorbs most. By 5 eV that cross-section has risen further, to 44. The sphere's plasmon needs ε₁ near −3.5 and a small ε₂.", "From 5.85 eV to 6.19 eV, ε₁ is negative for one polarisation and positive for another, and that is the widest of several such stretches. But to count as hyperbolic it has to be larger in size than ε₂ in both, and no such range is 0.05 eV wide. Within that stretch it comes nearest at 6.04 eV, where ε is 0.76 + 6.5i along a, −0.19 + 5.3i along b and −0.41 + 5.8i along c.", "The remaining notes are on the crystal's structure and ground state.", "The crystal lies 29 meV per atom above another structure of this formula, one from the Materials Project in space group P6_3/mmc.", "The ground state's bands, in r²SCAN+rVV10, touch or overlap only slightly, and that functional can close a real gap."]}, "run_times": {"this_property": ["r²SCAN+rVV10 single point with independent-particle optics (6 atoms, 324 k-points, 91 bands, k·p interpolation between the k-points): 40 s on 4 vCPUs (AMD EPYC)."]}}